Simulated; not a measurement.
{"material": "amorphous Ga₂Zr₂O₇ on InGaAs₂", "family": "amorphous insulators on silicon, germanium and other cubic channels", "design": {"channel": "InGaAs2", "host": "Ga", "guest": "Zr", "share": 0.5, "nitrogen": 0}, "what": "one periodic stack of amorphous Ga₂Zr₂O₇ and InGaAs₂(001), with two interfaces", "formula": "Ga52In24Zr28As40O110", "method": "A stack is periodic, with two abrupt interfaces on InGaAs₂(001), and has no native oxide, interlayer, hydrogen or fixed charge. Both of the channel's faces end in Ga and In. The insulator has just enough extra anions to take the electrons of the faces' cut bonds. The channel is an unstrained, ordered cell of eight atoms, and not a random alloy. The insulator was melted and quenched between the faces by the learned potential PET-MAD, with every mass set to 25 u, under restraints that keep the channel whole, its back bonds free of anions, the anions apart and the film unpolarised. Then r²SCAN relaxed it for up to about eight steps at one k-point, with the channel's inner planes held, and lined up the two sides by the potentials at their atoms. The insulator's edges are medians over 6 cells of the glass alone, which PET-MAD quenched and r²SCAN relaxed. They are from PBE0 with 1/ε∞ of exact exchange, in one snapshot of PET-MAD's zero-point and 300 K vibrations. The channel's edges are HSE06's at r²SCAN's lattice, with the valence edge raised as spin–orbit coupling raises r²SCAN's. The code is our DFT code, but for the channel's lattice and spin–orbit shift and the glass's ε∞, which are VASP's.", "check_against_measurements": {"summary": "This method failed its check, against internal photoemission from one group on 12 channels and photoemission from seven groups on silicon. Between channels, a change in the insulator's conduction edge over the channel's valence edge was 0.68 eV off (root mean square), where 0.5 was allowed and predicting no change gives 0.70. A change of insulator was 0.69 eV off for electrons, against 0.64, and 0.87 for holes, against 0.92. Without silica, both were about twice as far off as predicting no change. Against internal photoemission, the conduction edges of insulators other than silica lay 0.5 eV too low on silicon, on average, and 0.5 eV too high on germanium. Barriers for holes were 0.7 eV too high on average, and Al₂O₃'s and HfO₂'s on silicon 0.9 to 2.3 eV too high. Nine of the alloy channels weren't compared, SiGe among them. The channel's gap, which the barrier for electrons subtracts, is unchecked, as are the density, the permittivity and the bonds.", "properties": {}}, "caveats": ["The potential feels no long-range field, and it sets where the ions near the interface end up, and so the interface's dipole. Melting eight pairs again in r²SCAN moved their mean barriers by up to 0.7 eV, and the standard errors leave that out.", "A stack has a gap if r²SCAN gives it over 0.3 eV at its one k-point. The others are averaged in, and the mean is unsound if they are the majority.", "By our own rule, a cell is partly crystallised if its cations' strongest Bragg peak is over half a perfect crystal's. Glassy ones have 0.15 to 0.4 of it, and some lie between.", "The hybrid's gaps of these glasses can miss those of real films by about 2 eV either way. Silica's is 9.9 eV against a measured 8.9 (Afanas'ev and Stesmans, 2000)."], "this_stack": {"electron_barrier_ev": 2.319, "hole_barrier_ev": 2.811, "r2scan_gap_at_one_k_point_ev": 1.449}, "mean_of_all_stacks": {"electron_barrier_ev": 2.18, "hole_barrier_ev": 2.948, "percent_with_a_gap": 100.0}, "partly_crystallised": false, "strongest_bragg_peak_of_the_cations": 0.276, "mean_atom_of_the_channel_faces": {"bonds_to_insulator_anions": 2.188, "bonds_to_insulator_cations": 0.125, "bonds_along_the_face": 0.0, "share_with_under_four_bonds": 0.0}, "largest_force_left_ev_angstrom": 0.442, "quench_ps": 14.4, "structure_from_learned_potential": {"lattice_angstrom": [[11.782, 0.0, 0.0], [0.0, 11.782, 0.0], [0.0, 0.0, 32.774]], "sites_fractional": [["Ga", 0.9945, 0.9922, 0.4426], ["In", 0.2617, 0.2649, 0.4464], ["Ga", 0.9685, 0.4896, 0.4577], ["In", 0.2953, 0.7972, 0.4512], ["Ga", 0.5202, 0.0079, 0.4411], ["In", 0.7438, 0.2511, 0.454], ["Ga", 0.4767, 0.4721, 0.451], ["In", 0.767, 0.7928, 0.447], ["As", 0.1029, 0.3804, 0.4089], ["As", 0.3845, 0.1262, 0.4035], ["As", 0.1207, 0.8662, 0.4043], ["As", 0.3864, 0.6284, 0.4082], ["As", 0.6103, 0.3705, 0.4062], ["As", 0.8785, 0.1315, 0.4052], ["As", 0.6197, 0.8758, 0.3969], ["As", 0.8813, 0.6302, 0.4094], ["Ga", 0.9994, 0.2527, 0.3609], ["In", 0.2477, 0.9991, 0.3594], ["Ga", 0.0018, 0.7442, 0.3603], ["In", 0.2455, 0.5029, 0.3627], ["Ga", 0.5002, 0.2495, 0.3589], ["In", 0.7553, 0.0074, 0.3572], ["Ga", 0.4976, 0.7442, 0.3586], ["In", 0.7483, 0.5015, 0.3621], ["As", 0.1151, 0.125, 0.3145], ["As", 0.385, 0.375, 0.3145], ["As", 0.1151, 0.625, 0.3145], ["As", 0.385, 0.875, 0.3145], ["As", 0.6151, 0.125, 0.3145], ["As", 0.885, 0.375, 0.3145], ["As", 0.6151, 0.625, 0.3145], ["As", 0.885, 0.875, 0.3145], ["Ga", 0.0, 0.0, 0.2696], ["In", 0.25, 0.25, 0.2696], ["Ga", 0.0, 0.5, 0.2696], ["In", 0.25, 0.75, 0.2696], ["Ga", 0.5, 0.0, 0.2696], ["In", 0.75, 0.25, 0.2696], ["Ga", 0.5, 0.5, 0.2696], ["In", 0.75, 0.75, 0.2696], ["As", 0.1151, 0.375, 0.2247], ["As", 0.385, 0.125, 0.2247], ["As", 0.1151, 0.875, 0.2247], ["As", 0.385, 0.625, 0.2247], ["As", 0.6151, 0.375, 0.2247], ["As", 0.885, 0.125, 0.2247], ["As", 0.6151, 0.875, 0.2247], ["As", 0.885, 0.625, 0.2247], ["Ga", 0.0, 0.25, 0.1797], ["In", 0.25, 0.0, 0.1797], ["Ga", 0.0, 0.75, 0.1797], ["In", 0.25, 0.5, 0.1797], ["Ga", 0.5, 0.25, 0.1797], ["In", 0.75, 0.0, 0.1797], ["Ga", 0.5, 0.75, 0.1797], ["In", 0.75, 0.5, 0.1797], ["As", 0.1151, 0.125, 0.1348], ["As", 0.385, 0.375, 0.1348], ["As", 0.1151, 0.625, 0.1348], ["As", 0.385, 0.875, 0.1348], ["As", 0.6151, 0.125, 0.1348], ["As", 0.885, 0.375, 0.1348], ["As", 0.6151, 0.625, 0.1348], ["As", 0.885, 0.875, 0.1348], ["Ga", 0.9992, 0.0036, 0.0903], ["In", 0.2518, 0.2514, 0.0874], ["Ga", 0.0058, 0.4932, 0.0904], ["In", 0.2573, 0.7448, 0.0898], ["Ga", 0.5014, 0.0021, 0.0879], ["In", 0.7533, 0.2468, 0.0886], ["Ga", 0.5009, 0.4952, 0.0872], ["In", 0.753, 0.7461, 0.091], ["As", 0.1358, 0.3981, 0.0435], ["As", 0.3792, 0.1172, 0.0384], ["As", 0.1245, 0.883, 0.0486], ["As", 0.382, 0.623, 0.0407], ["As", 0.6254, 0.3728, 0.0429], ["As", 0.8858, 0.1187, 0.0406], ["As", 0.6362, 0.8862, 0.046], ["As", 0.8837, 0.6141, 0.0474], ["Ga", 0.0272, 0.2479, 0.0107], ["In", 0.2259, 0.0011, 0.9905], ["Ga", 0.9945, 0.7606, 0.013], ["In", 0.2344, 0.5649, 0.9774], ["Ga", 0.4985, 0.2511, 0.9985], ["In", 0.7906, 0.9598, 0.9904], ["Ga", 0.532, 0.7424, 0.0093], ["In", 0.7498, 0.5136, 0.9928], ["O", 0.2174, 0.7659, 0.5079], ["Zr", 0.1453, 0.6715, 0.6297], ["O", 0.2196, 0.2454, 0.5076], ["O", 0.7555, 0.2524, 0.7119], ["Ga", 0.8199, 0.9463, 0.6877], ["Ga", 0.751, 0.5776, 0.7965], ["O", 0.9843, 0.7621, 0.8952], ["O", 0.9748, 0.9343, 0.7025], ["Ga", 0.0834, 0.1875, 0.7676], ["O", 0.4252, 0.1071, 0.7342], ["O", 0.0965, 0.858, 0.6274], ["O", 0.3881, 0.5922, 0.9391], ["O", 0.5503, 0.8749, 0.8002], ["O", 0.4943, 0.3844, 0.9651], ["Zr", 0.8442, 0.8862, 0.5365], ["O", 0.2338, 0.0084, 0.5324], ["O", 0.1912, 0.1574, 0.8396], ["Zr", 0.3728, 0.2859, 0.7187], ["O", 0.7069, 0.7207, 0.7885], ["O", 0.5131, 0.5418, 0.6019], ["O", 0.9085, 0.8401, 0.9776], ["O", 0.6228, 0.1649, 0.594], ["Zr", 0.7143, 0.9599, 0.8042], ["Ga", 0.0005, 0.6377, 0.9315], ["Zr", 0.9343, 0.5901, 0.5714], ["O", 0.7471, 0.496, 0.7509], ["Zr", 0.3556, 0.0621, 0.6523], ["O", 0.758, 0.0195, 0.5585], ["Ga", 0.0158, 0.3779, 0.8445], ["O", 0.7043, 0.0561, 0.6733], ["O", 0.0608, 0.2709, 0.8854], ["Ga", 0.753, 0.0908, 0.616], ["O", 0.4996, 0.8114, 0.9597], ["Zr", 0.4987, 0.1481, 0.8888], ["Zr", 0.765, 0.5146, 0.8867], ["O", 0.8561, 0.5826, 0.934], ["Zr", 0.4501, 0.5508, 0.545], ["O", 0.4897, 0.1712, 0.6657], ["O", 0.1327, 0.8754, 0.7475], ["O", 0.6232, 0.6349, 0.9796], ["O", 0.447, 0.6985, 0.6477], ["O", 0.0102, 0.1612, 0.5434], ["O", 0.2996, 0.42, 0.739], ["Zr", 0.6923, 0.4208, 0.7031], ["O", 0.4298, 0.9871, 0.8997], ["Zr", 0.64, 0.7383, 0.6687], ["O", 0.8479, 0.4052, 0.4784], ["O", 0.6339, 0.0827, 0.4698], ["O", 0.2076, 0.0187, 0.6826], ["O", 0.2039, 0.7664, 0.8618], ["O", 0.0209, 0.1891, 0.7156], ["O", 0.7132, 0.9785, 0.9329], ["O", 0.6728, 0.4793, 0.8318], ["Ga", 0.5375, 0.8402, 0.5148], ["O", 0.2063, 0.7526, 0.6827], ["O", 0.4861, 0.586, 0.7899], ["Ga", 0.6081, 0.3293, 0.9277], ["O", 0.2772, 0.5237, 0.5331], ["O", 0.8629, 0.2148, 0.6216], ["O", 0.6897, 0.8275, 0.5039], ["O", 0.1879, 0.3339, 0.5838], ["Ga", 0.3064, 0.2298, 0.8117], ["O", 0.2602, 0.2289, 0.6719], ["O", 0.5097, 0.9556, 0.5533], ["O", 0.8565, 0.8693, 0.8205], ["O", 0.4709, 0.3294, 0.8863], ["O", 0.0739, 0.1092, 0.6222], ["O", 0.3615, 0.5113, 0.866], ["Zr", 0.2652, 0.0293, 0.8744], ["Ga", 0.3501, 0.5517, 0.76], ["O", 0.804, 0.9633, 0.7503], ["O", 0.2584, 0.4003, 0.9461], ["Ga", 0.9278, 0.7457, 0.8416], ["O", 0.6327, 0.3618, 0.639], ["O", 0.8822, 0.3919, 0.875], ["O", 0.779, 0.7994, 0.6872], ["O", 0.5471, 0.1789, 0.9504], ["Ga", 0.289, 0.3558, 0.5373], ["Ga", 0.75, 0.0909, 0.8892], ["O", 0.7174, 0.2618, 0.519], ["O", 0.895, 0.9035, 0.4759], ["O", 0.46, 0.1559, 0.5243], ["Zr", 0.9007, 0.2788, 0.6776], ["O", 0.825, 0.0786, 0.8374], ["Zr", 0.5709, 0.8896, 0.9113], ["Ga", 0.1304, 0.1164, 0.5137], ["Ga", 0.1622, 0.6222, 0.5211], ["Zr", 0.0201, 0.2658, 0.5883], ["O", 0.4313, 0.9118, 0.6638], ["O", 0.0397, 0.7721, 0.8033], ["O", 0.2366, 0.2104, 0.7612], ["O", 0.2409, 0.5291, 0.6384], ["O", 0.3576, 0.8539, 0.7557], ["O", 0.9913, 0.5967, 0.6268], ["O", 0.0265, 0.5627, 0.5038], ["Ga", 0.6613, 0.4981, 0.6133], ["O", 0.3811, 0.6064, 0.7088], ["O", 0.013, 0.923, 0.5566], ["O", 0.2986, 0.9444, 0.8211], ["Zr", 0.9665, 0.9087, 0.7676], ["Ga", 0.3988, 0.5461, 0.6535], ["O", 0.3025, 0.1707, 0.9109], ["O", 0.0265, 0.0519, 0.7907], ["O", 0.9415, 0.4029, 0.5622], ["Zr", 0.2153, 0.8089, 0.7957], ["Zr", 0.4987, 0.2788, 0.6127], ["O", 0.8569, 0.9726, 0.6295], ["O", 0.5461, 0.762, 0.7211], ["O", 0.1384, 0.1574, 0.9801], ["Ga", 0.3732, 0.0584, 0.5547], ["O", 0.3681, 0.1587, 0.6006], ["O", 0.443, 0.8913, 0.4721], ["Zr", 0.17, 0.2631, 0.9328], ["O", 0.8884, 0.1492, 0.9082], ["Ga", 0.1214, 0.8875, 0.689], ["O", 0.1072, 0.4887, 0.8298], ["Ga", 0.8049, 0.3862, 0.5332], ["Zr", 0.5012, 0.4517, 0.8361], ["Zr", 0.9919, 0.1224, 0.8503], ["O", 0.3633, 0.3883, 0.4737], ["O", 0.9971, 0.2631, 0.807], ["O", 0.5947, 0.5035, 0.9042], ["O", 0.2794, 0.7402, 0.5947], ["O", 0.13, 0.5679, 0.9112], ["Zr", 0.4489, 0.8218, 0.6023], ["O", 0.598, 0.7352, 0.8905], ["Zr", 0.6092, 0.1509, 0.7151], ["Ga", 0.1215, 0.1539, 0.6739], ["O", 0.6685, 0.5699, 0.6641], ["Ga", 0.3985, 0.4392, 0.9226], ["O", 0.09, 0.6847, 0.5668], ["O", 0.4685, 0.7285, 0.5458], ["O", 0.4139, 0.3417, 0.8034], ["Ga", 0.5368, 0.6436, 0.9315], ["O", 0.1056, 0.0841, 0.4612], ["O", 0.6602, 0.2241, 0.8861], ["O", 0.393, 0.3847, 0.6554], ["Ga", 0.0006, 0.9752, 0.6111], ["O", 0.61, 0.0726, 0.7712], ["O", 0.4147, 0.122, 0.8319], ["O", 0.2616, 0.6429, 0.7941], ["O", 0.5467, 0.3192, 0.7233], ["O", 0.623, 0.0123, 0.8632], ["Ga", 0.224, 0.3673, 0.6383], ["O", 0.3215, 0.9499, 0.5979], ["O", 0.087, 0.6745, 0.9772], ["O", 0.8539, 0.6084, 0.8413], ["Ga", 0.1124, 0.8501, 0.8988], ["Zr", 0.1842, 0.8598, 0.5637], ["O", 0.5426, 0.5344, 0.4968], ["O", 0.0849, 0.9879, 0.8715], ["Zr", 0.3763, 0.7796, 0.7006], ["O", 0.4272, 0.3726, 0.5635], ["O", 0.2121, 0.9307, 0.9311], ["O", 0.7561, 0.3803, 0.9416], ["O", 0.8478, 0.4283, 0.6763], ["Ga", 0.8918, 0.3, 0.9229], ["O", 0.0661, 0.3192, 0.6506], ["Zr", 0.2126, 0.5902, 0.858], ["O", 0.0017, 0.325, 0.9611], ["O", 0.8531, 0.7322, 0.5595], ["Zr", 0.4384, 0.9989, 0.7832], ["Ga", 0.5593, 0.7283, 0.7762], ["O", 0.6134, 0.8178, 0.6165], ["Zr", 0.6191, 0.1148, 0.5319], ["O", 0.7536, 0.5058, 0.5682]]}, "structure_after_r2scan": {"lattice_angstrom": [[11.782, 0.0, 0.0], [0.0, 11.782, 0.0], [0.0, 0.0, 32.774]], "sites_fractional": [["Ga", 0.9925, 0.9873, 0.4441], ["In", 0.2837, 0.2822, 0.4514], ["Ga", 0.9643, 0.4787, 0.4578], ["In", 0.2886, 0.7926, 0.4526], ["Ga", 0.5173, 0.0037, 0.4403], ["In", 0.7387, 0.2413, 0.4536], ["Ga", 0.4948, 0.4862, 0.4445], ["In", 0.7632, 0.7842, 0.4468], ["As", 0.1089, 0.3755, 0.4114], ["As", 0.3846, 0.1309, 0.4052], ["As", 0.1195, 0.8643, 0.4046], ["As", 0.3845, 0.6321, 0.4063], ["As", 0.6164, 0.366, 0.4036], ["As", 0.8802, 0.1289, 0.406], ["As", 0.6196, 0.8725, 0.3966], ["As", 0.8832, 0.626, 0.4097], ["Ga", 0.0014, 0.2513, 0.3619], ["In", 0.2475, 0.0008, 0.3608], ["Ga", 0.001, 0.7435, 0.3604], ["In", 0.2438, 0.5009, 0.363], ["Ga", 0.4996, 0.2482, 0.3584], ["In", 0.7552, 0.0071, 0.3578], ["Ga", 0.4966, 0.7456, 0.3577], ["In", 0.7508, 0.5015, 0.3614], ["As", 0.1151, 0.125, 0.3145], ["As", 0.385, 0.375, 0.3145], ["As", 0.1151, 0.625, 0.3145], ["As", 0.385, 0.875, 0.3145], ["As", 0.6151, 0.125, 0.3145], ["As", 0.885, 0.375, 0.3145], ["As", 0.6151, 0.625, 0.3145], ["As", 0.885, 0.875, 0.3145], ["Ga", 0.0, 0.0, 0.2696], ["In", 0.25, 0.25, 0.2696], ["Ga", 0.0, 0.5, 0.2696], ["In", 0.25, 0.75, 0.2696], ["Ga", 0.5, 0.0, 0.2696], ["In", 0.75, 0.25, 0.2696], ["Ga", 0.5, 0.5, 0.2696], ["In", 0.75, 0.75, 0.2696], ["As", 0.1151, 0.375, 0.2247], ["As", 0.385, 0.125, 0.2247], ["As", 0.1151, 0.875, 0.2247], ["As", 0.385, 0.625, 0.2247], ["As", 0.6151, 0.375, 0.2247], ["As", 0.885, 0.125, 0.2247], ["As", 0.6151, 0.875, 0.2247], ["As", 0.885, 0.625, 0.2247], ["Ga", 0.0, 0.25, 0.1797], ["In", 0.25, 0.0, 0.1797], ["Ga", 0.0, 0.75, 0.1797], ["In", 0.25, 0.5, 0.1797], ["Ga", 0.5, 0.25, 0.1797], ["In", 0.75, 0.0, 0.1797], ["Ga", 0.5, 0.75, 0.1797], ["In", 0.75, 0.5, 0.1797], ["As", 0.1151, 0.125, 0.1348], ["As", 0.385, 0.375, 0.1348], ["As", 0.1151, 0.625, 0.1348], ["As", 0.385, 0.875, 0.1348], ["As", 0.6151, 0.125, 0.1348], ["As", 0.885, 0.375, 0.1348], ["As", 0.6151, 0.625, 0.1348], ["As", 0.885, 0.875, 0.1348], ["Ga", 0.9987, 0.0011, 0.0893], ["In", 0.2516, 0.2503, 0.0878], ["Ga", 0.0004, 0.4975, 0.0904], ["In", 0.2528, 0.7492, 0.091], ["Ga", 0.5009, 0.0025, 0.088], ["In", 0.7515, 0.2485, 0.088], ["Ga", 0.5024, 0.4948, 0.0885], ["In", 0.7527, 0.7475, 0.0906], ["As", 0.1265, 0.3936, 0.0445], ["As", 0.3741, 0.1145, 0.0382], ["As", 0.1212, 0.8783, 0.0458], ["As", 0.3829, 0.6258, 0.0453], ["As", 0.6224, 0.3757, 0.0412], ["As", 0.8779, 0.1116, 0.0404], ["As", 0.6354, 0.8881, 0.0463], ["As", 0.8794, 0.615, 0.0451], ["Ga", 0.015, 0.2425, 0.0119], ["In", 0.2224, 0.9999, 0.9886], ["Ga", 0.9927, 0.7561, 0.0084], ["In", 0.2277, 0.5562, 0.9907], ["Ga", 0.4896, 0.2514, 0.9993], ["In", 0.7817, 0.9543, 0.9869], ["Ga", 0.5183, 0.7535, 0.0104], ["In", 0.7353, 0.5253, 0.9903], ["O", 0.2044, 0.7524, 0.5081], ["Zr", 0.1251, 0.6549, 0.6315], ["O", 0.2246, 0.245, 0.5096], ["O", 0.7365, 0.2373, 0.7115], ["Ga", 0.8067, 0.9269, 0.6873], ["Ga", 0.7239, 0.5822, 0.7946], ["O", 0.9662, 0.7587, 0.8952], ["O", 0.9637, 0.9135, 0.703], ["Ga", 0.0744, 0.1748, 0.773], ["O", 0.4074, 0.0942, 0.737], ["O", 0.0862, 0.8395, 0.6294], ["O", 0.3755, 0.5924, 0.9491], ["O", 0.5293, 0.8757, 0.805], ["O", 0.4812, 0.3858, 0.9659], ["Zr", 0.8369, 0.8759, 0.5359], ["O", 0.2284, 0.9946, 0.5336], ["O", 0.1612, 0.1585, 0.8321], ["Zr", 0.3585, 0.2616, 0.715], ["O", 0.6812, 0.7299, 0.7924], ["O", 0.5169, 0.5686, 0.5865], ["O", 0.9068, 0.8412, 0.9747], ["O", 0.613, 0.153, 0.595], ["Zr", 0.7, 0.9346, 0.8012], ["Ga", 0.9823, 0.627, 0.9282], ["Zr", 0.9195, 0.5765, 0.5693], ["O", 0.6963, 0.5095, 0.7472], ["Zr", 0.3458, 0.031, 0.6485], ["O", 0.7549, 0.0108, 0.5596], ["Ga", 0.014, 0.3587, 0.8467], ["O", 0.6896, 0.0378, 0.6736], ["O", 0.037, 0.2471, 0.8882], ["Ga", 0.7426, 0.076, 0.6166], ["O", 0.4661, 0.8472, 0.9694], ["Zr", 0.4668, 0.1584, 0.8864], ["Zr", 0.756, 0.5043, 0.8848], ["O", 0.8323, 0.5843, 0.933], ["Zr", 0.4457, 0.5334, 0.5332], ["O", 0.4697, 0.15, 0.6662], ["O", 0.1263, 0.8714, 0.7502], ["O", 0.6089, 0.6511, 0.9781], ["O", 0.4233, 0.656, 0.6547], ["O", 0.0147, 0.1511, 0.5451], ["O", 0.3, 0.4159, 0.727], ["Zr", 0.6754, 0.409, 0.7006], ["O", 0.3892, 0.0044, 0.9016], ["Zr", 0.6271, 0.7161, 0.6728], ["O", 0.8438, 0.393, 0.4773], ["O", 0.6312, 0.0793, 0.469], ["O", 0.201, 0.9967, 0.6821], ["O", 0.1845, 0.7528, 0.8629], ["O", 0.0126, 0.1705, 0.719], ["O", 0.6885, 0.9755, 0.9327], ["O", 0.6583, 0.4776, 0.831], ["Ga", 0.5291, 0.8288, 0.5128], ["O", 0.193, 0.7337, 0.686], ["O", 0.467, 0.5968, 0.7996], ["Ga", 0.5903, 0.3241, 0.928], ["O", 0.2634, 0.5083, 0.5343], ["O", 0.8488, 0.2015, 0.6253], ["O", 0.6831, 0.8192, 0.503], ["O", 0.1711, 0.3219, 0.5887], ["Ga", 0.2707, 0.2648, 0.8132], ["O", 0.2437, 0.2078, 0.6705], ["O", 0.5161, 0.9483, 0.5488], ["O", 0.8496, 0.8586, 0.8194], ["O", 0.4478, 0.3405, 0.8877], ["O", 0.0581, 0.0908, 0.6251], ["O", 0.3482, 0.5318, 0.8749], ["Zr", 0.2323, 0.0404, 0.8727], ["Ga", 0.335, 0.5194, 0.7694], ["O", 0.7897, 0.9434, 0.7489], ["O", 0.2317, 0.4128, 0.9468], ["Ga", 0.9183, 0.7352, 0.8416], ["O", 0.6089, 0.3593, 0.6356], ["O", 0.8761, 0.3855, 0.8745], ["O", 0.769, 0.7789, 0.6871], ["O", 0.5266, 0.1799, 0.9494], ["Ga", 0.2726, 0.3489, 0.547], ["Ga", 0.7132, 0.0883, 0.8884], ["O", 0.7113, 0.2514, 0.5186], ["O", 0.8903, 0.8963, 0.4758], ["O", 0.4544, 0.1466, 0.5254], ["Zr", 0.8906, 0.2617, 0.6822], ["O", 0.7904, 0.0581, 0.8379], ["Zr", 0.5279, 0.905, 0.9172], ["Ga", 0.1357, 0.1122, 0.5143], ["Ga", 0.1505, 0.6084, 0.5226], ["Zr", 0.0022, 0.2493, 0.5912], ["O", 0.417, 0.884, 0.664], ["O", 0.029, 0.7553, 0.8021], ["O", 0.2213, 0.2253, 0.7605], ["O", 0.206, 0.5104, 0.6515], ["O", 0.3496, 0.8355, 0.7614], ["O", 0.9725, 0.5808, 0.6254], ["O", 0.0137, 0.5502, 0.5054], ["Ga", 0.6392, 0.4948, 0.608], ["O", 0.3736, 0.6039, 0.7238], ["O", 0.0065, 0.9072, 0.5579], ["O", 0.2799, 0.9441, 0.8235], ["Zr", 0.9563, 0.8941, 0.7675], ["Ga", 0.352, 0.5185, 0.6757], ["O", 0.2719, 0.188, 0.9056], ["O", 0.9997, 0.041, 0.7911], ["O", 0.9324, 0.3856, 0.5626], ["Zr", 0.2054, 0.7982, 0.7985], ["Zr", 0.4831, 0.2604, 0.6122], ["O", 0.8461, 0.9567, 0.6307], ["O", 0.5349, 0.7593, 0.7237], ["O", 0.1321, 0.159, 0.9814], ["Ga", 0.375, 0.0328, 0.5529], ["O", 0.3573, 0.1324, 0.5988], ["O", 0.4366, 0.8877, 0.4702], ["Zr", 0.1467, 0.2694, 0.9349], ["O", 0.8543, 0.1435, 0.9064], ["Ga", 0.1112, 0.8688, 0.6907], ["O", 0.1476, 0.4159, 0.8292], ["Ga", 0.7989, 0.3743, 0.532], ["Zr", 0.4887, 0.4719, 0.8434], ["Zr", 0.9551, 0.1102, 0.8496], ["O", 0.3879, 0.409, 0.4749], ["O", 0.9683, 0.2514, 0.8081], ["O", 0.5824, 0.5152, 0.9024], ["O", 0.2611, 0.7097, 0.5969], ["O", 0.0654, 0.5399, 0.893], ["Zr", 0.4356, 0.7572, 0.6018], ["O", 0.5419, 0.7532, 0.8944], ["Zr", 0.5957, 0.1333, 0.7153], ["Ga", 0.109, 0.1297, 0.6766], ["O", 0.6629, 0.5538, 0.6603], ["Ga", 0.3767, 0.4443, 0.9272], ["O", 0.0764, 0.6716, 0.5677], ["O", 0.4398, 0.7197, 0.538], ["O", 0.3741, 0.3878, 0.8052], ["Ga", 0.5167, 0.6418, 0.9318], ["O", 0.1032, 0.0781, 0.4628], ["O", 0.6341, 0.2302, 0.8833], ["O", 0.374, 0.3684, 0.6539], ["Ga", 0.9901, 0.9557, 0.6121], ["O", 0.5976, 0.0593, 0.7715], ["O", 0.3857, 0.1474, 0.8292], ["O", 0.2351, 0.6225, 0.7964], ["O", 0.5306, 0.3006, 0.7216], ["O", 0.5765, 0.0236, 0.8668], ["Ga", 0.2017, 0.3516, 0.6432], ["O", 0.3268, 0.912, 0.5941], ["O", 0.0798, 0.6593, 0.9714], ["O", 0.8357, 0.6029, 0.8384], ["Ga", 0.0948, 0.8464, 0.8979], ["Zr", 0.1773, 0.8413, 0.5635], ["O", 0.5579, 0.5519, 0.4902], ["O", 0.0599, 0.9824, 0.8691], ["Zr", 0.3618, 0.7675, 0.7045], ["O", 0.4214, 0.3654, 0.5653], ["O", 0.1861, 0.9388, 0.9291], ["O", 0.7385, 0.3775, 0.9388], ["O", 0.8399, 0.4134, 0.6851], ["Ga", 0.873, 0.2913, 0.9225], ["O", 0.0472, 0.3024, 0.6533], ["Zr", 0.1946, 0.5726, 0.8561], ["O", 0.9787, 0.3177, 0.9625], ["O", 0.8425, 0.7216, 0.558], ["Zr", 0.4225, 0.0041, 0.7888], ["Ga", 0.5286, 0.733, 0.7795], ["O", 0.593, 0.7848, 0.6196], ["Zr", 0.6128, 0.1031, 0.5317], ["O", 0.7472, 0.4919, 0.567]]}, "definitions": "The barrier for holes is the channel's valence edge less the insulator's, and that for electrons is the insulator's conduction edge less the channel's. By our own rule, the glass's valence edge passes over one filled level for every 20 anions, which in oxides usually puts it 0.2 to 0.7 eV under the highest, and with nitrogen can put it further. Its conduction edge passes over up to as many empty levels that are spread over fewer than ten atoms.", "run_times": ["r²SCAN and HSE06 on the channel's crystal in our DFT code (8 atoms): 279 s on 16 vCPUs (AMD EPYC).", "melt, quench and vibrations of the glass with PET-MAD, 6 runs (110 atoms): 1,661 to 1,994 s each on 4 vCPUs (AMD EPYC).", "r²SCAN relaxation of the glass in our DFT code, 6 runs (110 atoms): 145 to 671 s each on 16 vCPUs (AMD EPYC, Intel Xeon).", "levels of the glass in our DFT code, once with HSE06 and twice with dielectric-dependent PBE0, 6 runs (110 atoms): 253 to 833 s each on 16 vCPUs (AMD EPYC, Intel Xeon).", "melt and quench of the insulator on the channel with PET-MAD, 10 runs (254 atoms): 651 to 1,298 s each on 16 vCPUs (AMD EPYC, Intel Xeon).", "r²SCAN relaxation of the stack in our DFT code, 10 runs (254 atoms): 235 to 556 s each on 16 vCPUs (AMD EPYC, Intel Xeon)."]}